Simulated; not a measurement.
{"formula": "Cu2ZnSnS4", "space_group": "I-42m", "property": "point defect", "of": {"defect": "Cu vacancy"}, "method": {"name": "DD-RSH-CAM supercell at one k-point, with the atoms held where r²SCAN left them after a search in PBEsol, and corrected for its size", "program": "VASP 6.6.1, with our DFT code for the band gap and the permittivities, and pydefect 0.10.1 for the correction", "known_error": "This sort of defect wasn't checked systematically, but donors' levels deeper than 0.1 eV were 0.4 eV from measured ones on average, and anion vacancies' 0.2 eV."}, "notes": ["Those differ slightly, which adds to the error of any difference between the runs, and can by itself fail a check.", "VASP then ran DD-RSH-CAM on two of the defect's structures and on the perfect cell, with the atoms held. Those are the states that were stable in r²SCAN or might become so, and the hybrid hasn't tested any other charge. The valence-band top is the perfect cell's highest level, moved by r²SCAN's step from its k-point to the true top, and the gap of 1.6 eV is DD-RSH-CAM's by our DFT code. These values leave out spin–orbit coupling, which hardly changes the ground state's gap. DD-RSH-CAM's share of exact exchange falls from 100% at short range to 11% at long range, which is the inverse of the crystal's electronic permittivity, and is half way between at 0.4 Å. In our tests DD-RSH-CAM gives Cu₂O its measured gap, but makes those of CuCl, CuBr and CuI 0.5 to 0.8 eV too wide.", "The remaining notes are on the crystal's structure and ground state.", "r²SCAN puts Cu's and Ag's filled d levels too high, so such a compound's gap is typically 0.6 to 1.1 eV too narrow, and can close."], "caution": "Some of these results are doubtful; see the notes after them.", "structure": {"cell": {"a": 5.404, "c": 10.855}, "sites": [["Cu", "4d", 0, 0.5, 0.25], ["Zn", "2a", 0, 0, 0], ["Sn", "2b", 0, 0, 0.5], ["S", "8i", 0.2424, 0.2424, 0.1328]], "relaxed_in": "r²SCAN", "starting_structure": "a calculated one from the Materials Project"}, "values": {"host_band_gap_eV": 1.56, "stable_charges": [0, -1], "transition_levels": [{"charges": "0/-1", "above_valence_band_eV": 0.61, "below_conduction_band_eV": 0.95}]}, "ground_state": {"method": "r²SCAN", "program": "our DFT code", "energy_above_hull_meV_per_atom": 5, "magnetic_order": "none"}, "notes_on_the_results": {"notes": ["Charges from +1 to −1 were calculated, in a supercell of 48 atoms whose images lie 10.1 Å apart. There, at one mean-value k-point, away from Γ, VASP relaxed six defect structures with PBEsol, and then, with r²SCAN, the best at each charge that the defect held. A relaxation stops, often at its first step in the second functional, once it is predicted to gain under 4 meV more in the first or 8 meV in the second, and that gain is counted. One that runs out of steps may have up to 50 meV left. The size correction (after Kumagai and Oba) uses a static permittivity of 10.5 to 11.2 by axis, from our DFT code's perturbation theory with r²SCAN. That functional gives this crystal a direct gap of only 0.33 eV, so the permittivity is a rough one, from a coarse k-mesh that avoids the points of high symmetry.", "As the Fermi level rises through the gap, the defect's charge goes from 0 to −1. (0/−1) lies 0.61 eV above the valence-band top and 0.95 eV below the conduction-band bottom. No positive state was found to be stable in the gap.", "Counting from the valence-band top, the study from r²SCAN's energies, in HSE06's gap of 1.2 eV, has (0/−1) shallow, about 0.074 eV from the valence-band top by a hydrogen-like model.", "At a charge of −1, its 4 nearest S (at first 2.30 Å away) move about 0.05 Å inwards. At a charge of 0, with one unpaired electron and 88% of the atoms' spin on one Cu, its 4 nearest S (at first 2.30 Å away) move about 0.05 Å inwards.", "At a charge of 0, DD-RSH-CAM leaves a force of 0.8 eV/Å, net of any in the perfect cell, on an atom, so that state might gain up to some tenths of an eV by relaxing.", "Another form of this crystal is 3 meV per atom lower, so this one may be unstable to a distortion that this supercell can't hold."]}, "run_times": {"this_property": ["Our DFT code, r²SCAN DFPT permittivity and Born charges with their ground state (8 atoms, 245 k-points, further k-points of its own for the field's response): 35 s on 16 vCPUs (AMD EPYC).", "Our DFT code, RPA@r²SCAN dielectric matrix at one q-point with its ground state (8 atoms, 4 k-points, 661 empty bands, 150 eV screening cutoff): 13 s on 16 vCPUs (AMD EPYC).", "Our DFT code, DD-RSH-CAM single point (8 atoms, 5×5×5 k-mesh): 60 s on 16 vCPUs (AMD EPYC).", "Our DFT code, DD-RSH-CAM's screened stand-in single point with band energies (8 atoms, 5×5×5 k-mesh, bands at 1 k-point): 63 s on 16 vCPUs (AMD EPYC).", "Our DFT code, HSE06 single point with band energies (8 atoms, 5×5×5 k-mesh, bands at 1 k-point): 46 s on 16 vCPUs (AMD EPYC).", "Our DFT code, r²SCAN single point with band energies (8 atoms, 147 k-points, bands at 4 k-points): 7 s on 4 vCPUs (AMD EPYC).", "Our DFT code, r²SCAN DFPT permittivity and Born charges with their ground state (8 atoms, 75 k-points): 5.6 min on 4 vCPUs (AMD EPYC).", "Our DFT code, r²SCAN DFPT Γ-point phonons with their ground state (8 atoms, 75 k-points): 5.6 min on 16 vCPUs (AMD EPYC).", "pydefect, finite-size charge corrections, 6 runs: 2 s each on 4 vCPUs, summing to 12 s.", "Its runs, timed or not, include those on the perfect crystal, and the semilocal search for the defect's structures."]}}